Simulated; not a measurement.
{"fragment": "CH3CCC(CH3)O", "formula": "C5H6O", "face": "NiAl(110)", "about": "Part of a network of reactions for the thermal atomic layer deposition of NiAl on itself. The slab was cut from the crystal at rev-vdW-DF2's lattice (a = 2.881 Å), and is 6.2 Å thick, with its lowest 50% of atoms held and Al and Ni outermost. In rev-vdW-DF2 it had the lowest surface energy of 8 endings of 5 low-index faces that aren't polar, each in its smallest cell, at chemical potentials midway between those of the film's equilibria with its two neighbouring solids. In rev-vdW-DF2's tests of this slab with Cl, CO and an adatom, a finer k-mesh than the energies' moved an energy of adsorption by up to 0.02 eV (1.2%), a wider cell (where the site was the same) by 0.01 eV (1.1%), and more held layers by 0.04 eV (2.9%), where the percentages are of those energies' mean size.", "method": "Plane-wave PAW DFT. rev-vdW-DF2 made the structures and vibrations, from starts that learned potentials proposed, and r²SCAN+rVV10, optB88-vdW and RPBE are single points on those structures. optB88-vdW is close kin to rev-vdW-DF2, so their agreement shows little, and RPBE has no dispersion, so it binds large fragments too weakly. A star marks what is adsorbed. Each fragment is alone in its cell on a clean face, where a film that grows is crowded and rough. Energies are electronic, with no zero-point energy unless they say so. The slab is Al32Ni32, with its lowest 32 atoms held, in a cell of 0.94 nm² by 25 Å, with a dipole correction. Its k-mesh is 2×2 shifted for structures and 3×3 for energies, which are extrapolated from a Gaussian smearing of 0.2 eV. Each energy had a search for lower electronic states. rev-vdW-DF2's also tested for a magnet, and the other methods have spin only where it found one. Free molecules and solids were relaxed in rev-vdW-DF2 too, in cells and meshes of their own, and each method has one cutoff for them and the slab. Atoms count as bonded within 1.22 times the sum of their covalent radii plus 0.1 Å, and hollows of different stacking aren't told apart. Wavenumbers are with the slab held still, so by the reduced mass the stretch of a bond to one of its atoms is too low, by up to about half where that atom is much the lighter.", "search": "The learned potential PET-MAD relaxed 112 starts, which were made by docking it at random sites. It then tried 96 changes to the lowest. Another learned potential relaxed 144 more starts. DFT relaxed 5 of the proposed structures.", "known_errors": ["Against 9 binding energies of H, O and small molecules on Ru, Rh and Ir, derived from measurements, the mean absolute error was 0.33 eV (29% of the mean size) in rev-vdW-DF2, 0.49 (43%) in r²SCAN+rVV10, 0.33 (29%) in optB88-vdW and 0.29 (25%) in RPBE. In rev-vdW-DF2, all of them were too strong. RPBE's error is mostly that of NH₃ and two alkanes, which it binds too weakly or not at all. In rev-vdW-DF2, 7 differences between them of over 0.2 eV (0.61 on average) were 25% off, and 100% had the right sign. So rev-vdW-DF2 missed our pass mark (0.2 eV and 25%, with differences under 50% off and 85% right in sign). Trends between faces are barely tested. No measured case had a halogen, a precursor or a large ligand, or was on Mo or a compound.", "A random 75 early fragments were searched again, about three times as hard and from another seed. In rev-vdW-DF2 that found a state over 0.1 eV lower (3% of a mean formation energy) in 6 of them, by at most 0.8 eV. The larger ones among them had had about 50 to 65 starts on PET-MAD, where later ones have 112."], "adsorption_energy_eV": {"reaction": "CH3CCC(CH3)O(g) → CH3CCC(CH3)O*", "rev-vdW-DF2": -2.66, "r²SCAN+rVV10": -2.99, "optB88-vdW": -2.63, "RPBE": -1.26, "range": "1.73 eV, 73% of their mean size (0.36 eV without RPBE)", "signs": "agree"}, "formation_energy_eV": {"reaction": "5 CH4(g) + H2O(g) → CH3CCC(CH3)O* + 8 H2(g)", "rev-vdW-DF2": 4.8, "r²SCAN+rVV10": 5.31, "optB88-vdW": 4.71, "RPBE": 6.63, "range": "1.92 eV, 36% of their mean size (0.60 eV without RPBE)", "signs": "agree"}, "desorption": {"about": "Whole, by detailed balance with an ideal gas, assuming that every collision sticks with no barrier, on 15 sites a nm². It may react sooner. The adsorbate's atoms vibrate harmonically on a rigid slab, with imaginary modes and those under 50 cm⁻¹ raised to that, which understates the entropy of what is loosely bound.", "°C": [200, 300, 400], "rev-vdW-DF2_zero_point_change_on_adsorbing_eV": 0.03, "free_energy_of_adsorption_at_10_Pa_eV": {"rev-vdW-DF2": [-1.13, -0.82, -0.5], "r²SCAN+rVV10": [-1.46, -1.14, -0.83], "optB88-vdW": [-1.1, -0.78, -0.47], "RPBE": [0.28, 0.59, 0.91]}, "log10_rate_constant_per_s": {"rev-vdW-DF2": [-8.1, -3.3, 0.1], "r²SCAN+rVV10": [-11.6, -6.1, -2.3], "optB88-vdW": [-7.7, -3.0, 0.4], "RPBE": [6.9, 9.1, 10.7], "range": [18.5, 15.2, 13.0], "range_without_RPBE": [3.9, 3.1, 2.7]}}, "in_rev-vdW-DF2": {"bonded": "C to 1 Al and 2 Ni; C to 1 Al and 1 Ni; O to 1 Al", "bonds_to_the_slab_Å": {"C5–Ni(s)": [2.02, 2.2], "C5–Al(s)": [2.25], "C6–Ni(s)": [1.96], "C6–Al(s)": [2.08], "O12–Al(s)": [1.89]}, "own_bonds_Å": {"C1–C5": 1.53, "C5–C6": 1.41, "C6–C7": 1.41, "C7–C8": 1.49, "C7–O12": 1.3}, "bader_charge_e": -1.63, "bader_charges_e": {"C1": 0.0, "C5": -0.53, "C6": -0.69, "C7": 0.72, "C8": 0.02, "O12": -1.29}, "work_function_eV": {"clean": 4.89, "with_it": 4.04}, "d_band_centre_of_the_bonded_atoms_when_clean_eV": -1.53, "largest_move_of_a_slab_atom_Å": 0.2, "wavenumbers_cm-1": "62 94 102 135 161 205 209 229 274 303 329 470 551 567 661 784 939 959 986 988 1043 1191 1332 1338 1348 1403 1414 1415 1427 1467 2893 2942 2947 2970 2995 3051", "poses_and_their_eV_above_it_on_the_structures_mesh": [["C to 1 Al and 2 Ni; C to 1 Al and 1 Ni; O to 1 Al", 0.0], ["C to 2 Al and 1 Ni; C to 1 Al and 2 Ni; C to 1 Ni; O to 1 Al", 0.07], ["C to 2 Al and 1 Ni; C to 1 Al and 2 Ni; C to 1 Ni; O to 2 Al", 0.07], ["C to 1 Al and 1 Ni (×2); O to 1 Al", 0.23]], "structure_Å": "C1 0.00 0.00 2.63; H2 -1.02 0.38 2.44; H3 0.57 0.79 3.15; H4 -0.12 -0.86 3.31; C5 0.73 -0.49 1.38; C6 2.14 -0.53 1.41; C7 3.16 -0.38 2.38; C8 3.13 -1.02 3.72; H9 2.18 -1.54 3.91; H10 3.96 -1.75 3.79; H11 3.30 -0.26 4.50; O12 4.26 0.21 2.03; Al(s) -0.63 0.58 -0.06; Ni(s) 1.85 0.65 -0.13; Ni(s) 0.13 -1.79 -0.05; Al(s) 2.81 -1.86 -0.04; Al(s) 4.44 0.61 0.19"}, "run_times": ["a search for a fragment's poses with the learned potential PET-MAD (76 atoms): 498 s on 16 vCPUs (AMD EPYC).", "relaxations with a learned potential, and not DFT (76 atoms): 32 s on one shared H100.", "rev-vdW-DF2 relaxation of a slab, 6 runs (64 to 76 atoms): 23 to 216 s each on 16 vCPUs (AMD EPYC).", "rev-vdW-DF2 single point on a slab, with a search for lower electronic states, 4 runs (64 to 76 atoms): 12 to 271 s each on 16 vCPUs (AMD EPYC).", "r²SCAN+rVV10 single point on a slab, with a search for lower electronic states, 2 runs (64 to 76 atoms): 68 to 176 s each on 16 vCPUs (AMD EPYC).", "optB88-vdW single point on a slab, with a search for lower electronic states, 2 runs (64 to 76 atoms): 25 to 57 s each on 16 vCPUs (AMD EPYC).", "RPBE single point on a slab, with a search for lower electronic states, 2 runs (64 to 76 atoms): 17 to 45 s each on 16 vCPUs (AMD EPYC).", "rev-vdW-DF2 force constants of an adsorbate by finite differences in the DFT code, 2 runs (76 atoms): 493 to 674 s each on 16 vCPUs (AMD EPYC)."]}